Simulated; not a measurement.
{"formula": "Mn2FeRh9", "space_group": "P4/mmm", "property": "altermagnetism and spin splitting", "method": {"name": "r²SCAN", "program": "dft", "known_error": "Its classing of a given order agreed with a second analysis for all 137 antiferromagnets in our tests, so it is as sure as the calculated order and structure."}, "notes": ["In the calculated order, spins are opposed in all of the Fe–Mn pairs at 3.79 Å and in all of the Mn–Mn pairs at 3.82 Å. The real crystal's pattern can be another.", "The remaining notes are on the crystal's structure and ground state.", "r²SCAN puts the magnetic metals Cr, Fe and Co too low in energy beside many of their compounds, so one that has been made can seem unstable, most of all where that element is among its competing phases.", "r²SCAN can give a metal moments that are too large, or that the real one lacks, and can choose the wrong order."], "structure": {"cell": {"a": 3.786, "c": 11.412}, "sites": [["Mn", "2g", 0, 0, 0.3325], ["Fe", "1a", 0, 0, 0], ["Rh", "1c", 0.5, 0.5, 0], ["Rh", "2e", 0, 0.5, 0.5], ["Rh", "2h", 0.5, 0.5, 0.3325], ["Rh", "4i", 0, 0.5, 0.1641]], "relaxed_in": "r²SCAN", "starting_structure": "a calculated one from the Alexandria database"}, "values": {"is_altermagnet": false, "largest_spin_moment_within_a_sphere_μB": 3.73}, "ground_state": {"method": "r²SCAN", "program": "dft", "energy_above_hull_meV_per_atom": 20, "magnetic_order": "antiferromagnetic"}, "notes_on_the_results": {"notes": ["It isn't an altermagnet, since a translation takes one spin's atoms to the other's, which makes the two spins' bands the same at every k-point. None of the orders that were searched is one."]}}